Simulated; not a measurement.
{"formula": "PdPt4Ag", "space_group": "P4/mmm", "property": "electric field gradients and quadrupole couplings", "method": {"name": "r²SCAN", "program": "dft", "known_error": "In our tests on 74 crystals, none a known magnet or with a U, 83 quadrupole couplings lay typically 10% from the measured ones, but small ones can be far off, and in four salts with nearly degenerate d orbitals Fe's Mössbauer splittings were mostly 1.6 to 3 times too large."}, "notes": ["Spin–orbit coupling is left out, which can move the gradients at and beside Pt. In our tests it moved some heavy elements' by next to nothing, and Bi's in Bi₂Se₃ by over half."], "caution": "Some of these results are doubtful; see the notes after them.", "values": {"sites": null}, "structure": {"cell": {"a": 2.774, "c": 12.088}, "sites": [["Pd", "1a", 0, 0, 0], ["Pt", "2g", 0, 0, 0.3249], ["Pt", "2h", 0.5, 0.5, 0.1615], ["Ag", "1d", 0.5, 0.5, 0.5]], "relaxed_in": "r²SCAN", "starting_structure": "a calculated one from the Alexandria database"}, "ground_state": {"method": "r²SCAN", "program": "dft", "energy_above_hull_meV_per_atom": 43, "magnetic_order": "ferromagnetic", "kind_of_order_is_decided_in_this_method": false}, "notes_on_the_results": {"notes": ["The run for the nuclei lost most of the crystal's weak moments, so its values aren't those of the magnetic state.", "The gradients are for atoms at rest. Vzz is the tensor's principal value of largest size, in 10²¹ V/m², and η its asymmetry. A site's number counts its element's sites in the structure's order. None is given as a value, since a gradient at Pt didn't settle.", "The gradient at Pt1 didn't settle, since its Vzz of about +0.03 changes by 0.08 on a coarser mesh of k-points.", "The gradient at Pt2 didn't settle, since its Vzz of about +0.44 changes by 0.23 on a coarser mesh of k-points.", "Vzz at other sites: Pd +3.02, Ag −2.94.", "At another element's site that isn't called unsure, a coarser mesh of k-points may change the gradient by up to a quarter, or by 0.04 × 10²¹ V/m² where it is small.", "The remaining notes are on the crystal's structure and ground state.", "The magnetic order is undecided, since the lowest states are too close to rank with confidence. DFT often gives a metal weak moments that the real one lacks, so this one's may not be real."]}, "run_times": {"this_property": ["r²SCAN single point with electric field gradients, 2 runs (6 atoms, spin-polarised, 800 eV cutoff): 55 s (2,048 k-points) and 2.3 min (4,232 k-points) on 16 vCPUs (AMD EPYC)."]}}